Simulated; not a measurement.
{"formula": "Pt3In8Ga", "space_group": "Pm-3m", "property": "optical response and colour of a metal", "method": {"name": "r²SCAN", "program": "dft", "known_error": "In our tests on 21 metals, its reflectance near 633 nm missed the measured one by 4 percentage points in the median, but by 19 to 28 in copper, TiN and AuAl₂, and in an earlier test by 38 in VN."}, "notes": ["The spectrum is that of independent particles, without local fields or spin–orbit coupling. The free electrons' damping isn't calculated, but taken as 0.1 eV. The transitions between bands are smeared by 0.1 eV, and their lifetimes, which would smooth peaks and dips, are left out.", "A reflectance is a flat surface's at normal incidence, and the colour is that of its mirror reflection in daylight. They and ε are means over polarisations. The film is free-standing and has that mean ε, and the sunlight is AM1.5G. The sphere is far smaller than the wavelength, and a value for a range is a mean over photon energy. The dip is the lowest clear local minimum from 390 to 750 nm, and its place is only rough.", "The lowest plasmon is taken as the first energy at which ε₁ rises through zero with an ε₂ under 2, or under 5 if that zero is sharp. The strongest peak of energy loss can lie far higher. Over 8 eV ε₁ often grazes zero, so the plasmon can be many eV wide, and another zero could have counted. Its energy hasn't been tested against measurement."], "values": {"unscreened_plasma_energy_of_free_electrons_eV": 5.98, "lowest_plasmon_eV": 12.41, "interband_onset_eV": null, "reflectance_percent": {"450 nm": 63, "550 nm": 65, "633 nm": 57, "650 nm": 57}, "permittivity_at_633_nm": {"ε1": -3.6, "ε2": 20}, "dip_in_reflectance": {"wavelength_nm": 650, "reflectance_percent": 57}, "interband_ε2": {"0.5 eV": 119, "0.75 eV": 58, "1 eV": 31, "1.25 eV": 20, "1.5 eV": 17, "2 eV": 21, "3 eV": 12, "5 eV": 5.1}, "plasmonic_quality_−ε1/ε2_at_633_nm": 0.18, "colour_CIELAB": {"L*": 84, "a*": -4, "b*": -1, "C*": 4}, "sunlight_absorbed_by_an_opaque_piece_percent": 29, "daylight_through_a_10_nm_film_percent": 19, "absorption_of_a_small_sphere_in_water_um2_per_um3": {"400 to 700 nm": 14, "700 to 1350 nm": 4.5}, "mean_interband_ε2_from_800_to_2500_nm": 43}, "structure": {"cell": {"a": 6.447}, "sites": [["Pt", "3c", 0, 0.5, 0.5], ["In", "8g", 0.2545, 0.2545, 0.2545], ["Ga", "1a", 0, 0, 0]], "relaxed_in": "r²SCAN", "starting_structure": "a guess, made by putting other elements into another crystal's structure, and relaxing or resizing it with learned potentials"}, "ground_state": {"method": "r²SCAN", "program": "dft", "energy_above_hull_meV_per_atom": 0, "magnetic_order": "none"}, "notes_on_the_results": {"notes": ["With the transitions between bands, the lowest plasmon lies at 12.41 eV, where the mean ε₁ rises through zero and ε₂, with the free electrons' part, is 0.88.", "Up to 8 eV, the mean ε₂ of the transitions between bands has a local peak of 24 at 2.2 eV. It is already over 1 at 0.3 eV, the lowest energy that is looked at, so no onset is given. A clear window, in which it stays under 1 just above the plasmon, is looked for only where the plasmon lies under 5 eV.", "The absorption of a small sphere of it in water has no strong, clear peak between 0.5 and 5 eV, but rises to 104 μm² per μm³ by 5 eV. The sphere's plasmon needs ε₁ near −3.5 and a small ε₂."]}, "run_times": {"this_property": ["r²SCAN single point with independent-particle optics (12 atoms, 256 k-points, 179 bands, k·p interpolation between the k-points): 2.1 min on 4 vCPUs (AMD EPYC)."]}}